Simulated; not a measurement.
{"formula": "Ni0.333Zn2.667V2O8", "space_group": "Cmce", "property": "random alloy", "of": {"alloy": "(Ni1-xZnx)3V2O8", "x": 0.889}, "method": {"name": "r²SCAN+U (U = 2.4 eV on Ni and 1 eV on V) on a special quasirandom cell of 78 atoms, at 0 K and without the entropy of mixing; the gap is HSE06's without spin–orbit coupling, from that cell's highest filled level to its lowest empty one", "program": "The DFT code, and icet 4.0 for the arrangement", "known_error": "In our tests on 44 magnetic insulators of 3d metals, HSE06 missed the measured gap, mostly an edge of absorption, by 0.7 eV on average, and was usually too wide."}, "notes": ["The gap is that of one small arrangement, whose outermost levels may lie on a few atoms, so it can differ in a larger cell.", "In our tests two codes' mixing energies differed by up to 1.3 meV per atom, which here would be 0.06 eV in the interaction parameter.", "r²SCAN+U can choose the wrong magnetic order for an end member, or give one to a crystal that really has none.", "The cell holds only 2 Ni atoms, so it is a rough stand-in for a random alloy.", "The distances are means over each shared site's 6 nearest atoms.", "Ni could take 2 kinds of site, and which it prefers wasn't sought.", "The formation energy is relative to Ni's fitted energy, hcp Zn, V's fitted energy and O₂'s fitted energy."], "structure": {"cell": {"a": 6.032, "b": 11.528, "c": 8.251}, "sites": [[{"Ni": 0.111, "Zn": 0.889}, "4a", 0, 0, 0], [{"Ni": 0.111, "Zn": 0.889}, "8e", 0.25, 0.1354, 0.25], ["V", "8f", 0, 0.1225, 0.62], ["O", "8f", 0, -0.0006, 0.2455], ["O", "8f", 0, 0.25, 0.2279], ["O", "16g", 0.2294, 0.1182, 0.5009]], "relaxed_in": "r²SCAN+U", "starting_structure": "one between the relaxed Ni3V2O8 and Zn3V2O8, both begun in the structure of Ni3V2O8, which is a measured one from the Crystallography Open Database"}, "values": {"band_gap_eV": 4.22, "mixing_energy_meV_per_atom": 0.2, "interaction_parameter_eV_per_shared_site": 0.01, "formation_energy_eV_per_atom": -2.064, "net_spin_moment_μB_per_atom": 0.0, "mean_sizes_of_spin_moments_in_atomic_spheres_μB": {"Ni": 1.69}, "density_g_per_cm3": 4.91, "volume_Å3_per_atom": 11.03, "volume_above_vegards_law_percent": 0.0, "mean_nearest_neighbour_distances_Å": {"Ni–O": 2.07, "Zn–O": 2.09}}, "ground_state": {"method": "r²SCAN+U", "program": "dft", "energy_above_hull_meV_per_atom": 0}, "notes_on_the_results": {"notes": ["The cell's spins were started in the ferrimagnetic order that was found for Ni3V2O8. No other start was tried, so a lower state may exist, and a real alloy's spins may be disordered. The mixing energy is taken from each end member's own lowest state, which for Zn3V2O8 has no moments.", "The structure is the supercell's average, in Ni3V2O8's symmetry, and the atoms lie up to 0.06 Å from its sites. A learned potential took the relaxation's first steps, and DFT finished it."]}, "run_times": {"this_property": ["The learned potential PET-OMat, first guess at the structure, which DFT may not use, 2 runs (26 atoms): 10 s each on 4 vCPUs.", "r²SCAN+U single point, 11 runs (26 atoms): from 9 s (45 k-points, light settings) to 3.4 min (160 k-points, spin-polarised) on 4 vCPUs, summing to 8.0 min.", "r²SCAN+U single point, 15 runs (spin-polarised, light settings): from 10 s (26 atoms, 45 k-points) to 37 s (52 atoms, 24 k-points) on 16 vCPUs, summing to 5.0 min.", "r²SCAN+U relaxation (26 atoms, 45 k-points, spin-polarised, 6 steps): 1.9 min on 4 vCPUs (AMD EPYC 7R43).", "r²SCAN+U single point with band energies (26 atoms, 160 k-points, bands at 64 k-points, spin-polarised): 2.6 min on 4 vCPUs (Intel Xeon Platinum 8259CL).", "r²SCAN+U single point with band energies, 2 runs (26 atoms, 160 k-points, spin-polarised): 17 s (bands at 27 k-points) and 31 s (bands at 17 k-points) on 16 vCPUs.", "r²SCAN+U single point (26 atoms, 45 k-points, spin-polarised): 19 s on 4 vCPUs (AMD EPYC).", "r²SCAN+U single point, 2 runs: 36 s (26 atoms, 144 k-points) and 4.8 min (78 atoms, 48 k-points, spin-polarised) on 16 vCPUs (Intel Xeon).", "r²SCAN+U relaxation, 2 runs: 14 s (26 atoms, 45 k-points, 6 steps) and 4.1 min (78 atoms, 3×3×3 k-mesh, spin-polarised, 5 steps) on 16 vCPUs (Intel Xeon).", "r²SCAN+U single point with band energies, 5 runs: from 9 s (26 atoms, 144 k-points, bands at 20 k-points) to 8.4 min (78 atoms, 48 k-points, bands at 67 k-points, spin-polarised) on 16 vCPUs (Intel Xeon), summing to 15 min.", "The learned potential PET-OMat, relaxations of the shaken end members, with the choice of their supercell (78 atoms): 34 s on 4 vCPUs (Intel Xeon).", "icet and the learned potential PET-OMat, search for a special quasirandom structure, and its relaxation to start DFT from (78 atoms): 34 s on 4 vCPUs (Intel Xeon).", "HSE06 single point with band energies (78 atoms, 8 k-points, bands at 3 k-points, spin-polarised): 4.5 min on 32 vCPUs (Intel Xeon).", "Together these used 11 vCPU-hours.", "Its runs, timed or not, include those on its pure end members."]}}